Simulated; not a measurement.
{"material": "amorphous SiO₂/largely crystalline HfO₂ with an oxide layer of 75% Mg and 25% Zr", "family": "dipole layers between amorphous silica and largely crystalline hafnia", "design": {"dopant": "Zr", "codopant": "Mg", "share": 75}, "added_cations_1e14_per_cm2": {"Mg": 5.44, "Zr": 1.81}, "method": "Learned potentials made this structure. NEP89 quenched the two films, and PET-MAD relaxed them, and then, with every mass set to 25 u, melted the middle of the stack at 5000 K, held it at 3200 K for 4.5 ps, cooled it to 1400 K in 9 ps and then to 100 K, and relaxed it. r²SCAN at 500 eV (PAW, Γ point, dipole correction) then relaxed it for up to 12 steps, towards 0.12 eV/Å. Atoms tagged 0 stayed where the potentials put them, and those tagged 2 moved as one body. The undoped stacks' and crystalline oxides' values were calculated beforehand in the DFT code, with the same PAW files. A threshold shift is the vacuum step of a blank, which is the same stack with a layer of HfO₂, less this stack's.", "check_against_measurements": "This method missed its check: for six elements, differences between mean shifts were 0.32 V off, where 0.25 was allowed and predicting no change gives 0.44. That supports a large change's direction, and not its size. The other quantities are unchecked. No measured shift was compared for Zr.", "limits": "There is no silicon channel, gate metal or fixed charge, and the layer was put at the interface by hand. The potentials have no explicit long-range electrostatics. PET-MAD's energies favour large dipoles more than r²SCAN's do, so it probably exaggerates differences between layers. The slab's free faces can set its gap. The melt's height is fixed by an assumed volume for each oxide, which the added thickness mostly repeats.", "note": "This is one small glass. Its step scatters from glass to glass by 0.6 to 1.2 V, depending on the layer, so only the mean of many is a prediction. A state's shares are as the DFT code divides it among the atoms, and another division would give other shares.", "zero_of_the_shifts": "The blank only adds HfO₂ to HfO₂, which should shift nothing, yet its vacuum step lies 0.26 ± 0.05 V from that of the stack with no layer, for an unknown cause. So the zero of these shifts is unsure by about that much, and those from the blank were mostly more negative than the measured ones. This layer's mean shift is negative from the blank and positive from the stack with no layer, so the calculation doesn't show which way it moves a threshold.", "threshold_shift_of_all_cells_V": {"mean": -0.155, "standard_error": 0.074, "cells": 128, "mean_from_the_stack_with_no_layer": 0.11}, "r2SCAN": {"vacuum_step_hafnia_less_silica_eV": -0.786, "slab_gap_eV": 4.302, "highest_filled_state_shares": {"O": 0.93, "Si": 0.0, "Hf": 0.04, "Mg": 0.03, "Zr": 0.0}, "lowest_empty_state_shares": {"O": 0.4, "Si": 0.0, "Hf": 0.6, "Mg": 0.0, "Zr": 0.01}, "threshold_shift_V": -1.11, "largest_force_left_eV_per_angstrom": 0.073, "dopants": {"Mg": {"effective_coordination_number": 4.19, "oxygen_bond_angstrom": 2.026, "share_of_its_oxygens_on_Si": 0.48, "share_of_its_oxygens_on_Hf": 0.57}, "Zr": {"effective_coordination_number": 5.48, "oxygen_bond_angstrom": 2.082, "share_of_its_oxygens_on_Si": 0.58, "share_of_its_oxygens_on_Hf": 0.42}}, "Si_O_Si_bridges": 41, "oxygens_on_one_Si": 13, "O_O_bonds": 0}, "structure_from_the_learned_potentials": {"cell_angstrom": [10.5, 10.5, 28.0], "elements": "O O O O Si Si O Si Si Si Si O O Si O O O O Si O O O Si O O O Si Si O Si Si Si Si O O O O Si O O O Si O Si O O O O Si O O O O O O Si Si O Si O O O O O Si O O O O Si O O Hf O O O O O O O O O O O O O O Hf O Hf O Hf O O Hf O O O O O Hf Hf O Hf O O O O O Hf O Hf Hf Hf O Hf O Hf O Hf O O O O O O Hf Hf Hf O Hf O O O Hf Hf Hf O O O O Hf Hf O Mg Zr O O Zr O O Mg O Mg Mg O Mg Mg O O O O", "tags": "111001101011111101001001001001000101011101111011100000110100111010100101112111121122211222112212121121212222222112221212121211122212112121121112111111111111111111", "positions_angstrom": [[1.662, 3.84, 10.781], [9.806, 0.303, 11.558], [1.184, 4.475, 13.367], [1.158, 9.436, 7.129], [10.282, 9.322, 7.935], [8.169, 6.043, 13.799], [4.958, 8.828, 13.406], [3.871, 9.848, 6.443], [1.043, 3.372, 12.204], [7.702, 5.45, 6.394], [4.071, 0.119, 9.39], [7.333, 4.822, 14.606], [1.166, 6.42, 10.457], [8.924, 9.994, 12.72], [2.428, 7.162, 12.766], [9.978, 3.15, 11.904], [6.388, 6.367, 6.195], [3.83, 0.979, 14.049], [8.786, 3.986, 8.788], [4.925, 8.612, 6.273], [10.243, 4.589, 9.114], [4.45, 1.598, 8.764], [5.206, 7.167, 6.956], [3.35, 0.298, 10.769], [5.641, 7.363, 8.521], [8.546, 9.056, 5.355], [6.515, 8.85, 13.794], [4.771, 2.083, 7.251], [7.656, 3.997, 5.66], [1.178, 4.953, 9.727], [1.164, 9.407, 5.517], [3.706, 4.853, 7.851], [9.131, 0.048, 5.758], [4.656, 4.943, 9.24], [3.899, 6.18, 6.916], [8.063, 3.674, 10.22], [9.299, 10.493, 7.388], [8.509, 3.792, 11.789], [6.698, 2.517, 15.397], [7.257, 7.374, 13.791], [9.624, 7.906, 7.474], [0.023, 9.398, 11.075], [1.576, 8.952, 11.219], [7.824, 3.191, 14.45], [5.857, 6.803, 10.903], [0.422, 7.996, 5.109], [3.681, 3.561, 14.381], [4.032, 5.058, 11.953], [4.623, 5.714, 10.677], [3.931, 3.467, 7.019], [6.352, 2.299, 7.119], [4.395, 0.877, 6.208], [0.125, 0.099, 5.051], [2.744, 9.601, 5.258], [9.249, 0.107, 14.142], [2.8, 2.209, 14.145], [9.46, 7.758, 5.839], [5.322, 9.547, 9.891], [7.792, 2.586, 6.465], [8.871, 6.288, 5.619], [8.446, 5.342, 12.33], [7.596, 2.928, 12.839], [9.67, 8.562, 12.233], [8.246, 1.367, 5.476], [5.22, 7.963, 9.928], [8.867, 2.793, 7.677], [1.644, 2.163, 15.345], [2.251, 5.004, 8.55], [7.91, 5.144, 8.0], [2.156, 7.44, 11.233], [3.472, 9.816, 8.031], [10.28, 9.288, 9.511], [2.083, 2.56, 17.558], [3.766, 1.453, 17.13], [1.488, 9.49, 22.946], [9.534, 6.234, 14.633], [0.682, 4.164, 17.103], [0.534, 2.503, 19.027], [8.469, 7.664, 17.298], [6.731, 5.992, 22.948], [3.229, 9.561, 19.102], [6.556, 9.461, 15.328], [1.803, 7.74, 21.129], [9.546, 9.495, 22.896], [9.542, 5.999, 22.903], [0.804, 9.546, 15.47], [0.495, 9.42, 18.982], [5.583, 0.742, 22.517], [4.333, 4.25, 20.936], [8.175, 5.996, 21.427], [5.752, 9.399, 18.942], [4.557, 7.706, 18.838], [4.333, 0.743, 20.931], [7.058, 4.244, 21.133], [7.218, 5.973, 17.729], [7.057, 0.744, 21.132], [3.268, 7.45, 17.308], [4.289, 6.002, 22.894], [0.456, 5.931, 18.995], [1.073, 0.73, 17.382], [5.587, 4.244, 22.52], [4.666, 0.758, 18.794], [7.057, 7.744, 21.135], [4.581, 4.257, 18.85], [1.806, 0.742, 21.129], [9.585, 0.744, 20.942], [9.545, 2.494, 22.897], [6.732, 9.494, 22.949], [1.803, 4.246, 21.123], [2.921, 9.492, 21.413], [4.29, 9.495, 22.886], [9.987, 0.688, 18.856], [2.038, 9.321, 17.238], [0.34, 0.742, 22.524], [9.584, 4.246, 20.944], [5.582, 7.743, 22.521], [8.473, 2.426, 19.224], [0.341, 4.243, 22.524], [5.963, 4.319, 17.22], [0.338, 7.741, 22.527], [0.728, 7.643, 17.192], [1.487, 5.989, 22.947], [8.444, 9.552, 19.146], [1.488, 2.496, 22.94], [8.441, 6.003, 19.319], [3.216, 2.524, 19.318], [7.205, 2.541, 17.565], [2.923, 5.994, 21.415], [8.173, 9.494, 21.425], [4.29, 2.495, 22.885], [9.875, 4.181, 18.813], [6.731, 2.494, 22.944], [8.954, 0.863, 17.052], [1.699, 6.027, 15.4], [8.175, 2.494, 21.423], [9.876, 7.746, 18.803], [2.922, 2.495, 21.411], [5.781, 2.537, 19.028], [8.448, 4.285, 17.371], [9.585, 7.741, 20.943], [3.19, 5.946, 19.308], [1.921, 5.905, 17.524], [7.144, 9.326, 17.454], [4.332, 7.742, 20.933], [0.17, 4.549, 15.121], [10.409, 0.868, 15.541], [4.563, 6.067, 14.928], [3.62, 7.313, 10.324], [3.019, 5.536, 13.844], [9.361, 2.947, 14.906], [3.258, 4.287, 17.313], [3.842, 10.232, 12.556], [3.668, 9.553, 16.142], [5.332, 4.285, 15.331], [4.899, 0.501, 15.667], [1.885, 2.102, 12.769], [0.352, 7.587, 15.206], [4.554, 7.884, 15.65], [5.943, 7.6, 17.176], [6.244, 0.704, 17.326], [7.324, 9.766, 12.685], [5.75, 5.99, 19.133]]}, "structure_after_r2SCAN": {"cell_angstrom": [10.5, 10.5, 28.0], "elements": "O O O O Si Si O Si Si Si Si O O Si O O O O Si O O O Si O O O Si Si O Si Si Si Si O O O O Si O O O Si O Si O O O O Si O O O O O O Si Si O Si O O O O O Si O O O O Si O O Hf O O O O O O O O O O O O O O Hf O Hf O Hf O O Hf O O O O O Hf Hf O Hf O O O O O Hf O Hf Hf Hf O Hf O Hf O Hf O O O O O O Hf Hf Hf O Hf O O O Hf Hf Hf O O O O Hf Hf O Mg Zr O O Zr O O Mg O Mg Mg O Mg Mg O O O O", "tags": "111001101011111101001001001001000101011101111011100000110100111010100101112111121122211222112212121121212222222112221212121211122212112121121112111111111111111111", "positions_angstrom": [[1.673, 3.761, 10.716], [9.817, 0.221, 11.54], [1.174, 4.362, 13.275], [1.158, 9.436, 7.129], [10.282, 9.322, 7.935], [8.169, 5.916, 13.705], [4.954, 8.692, 13.188], [3.871, 9.848, 6.443], [1.037, 3.259, 12.117], [7.702, 5.45, 6.394], [4.059, 0.119, 9.379], [7.343, 4.692, 14.507], [1.17, 6.369, 10.469], [8.911, 9.88, 12.657], [2.437, 7.088, 12.755], [9.98, 3.026, 11.792], [6.388, 6.367, 6.195], [3.827, 0.855, 13.936], [8.786, 3.986, 8.788], [4.925, 8.612, 6.273], [10.232, 4.59, 9.121], [4.45, 1.598, 8.764], [5.206, 7.167, 6.956], [3.288, 0.292, 10.725], [5.641, 7.363, 8.521], [8.546, 9.056, 5.355], [6.493, 8.704, 13.632], [4.771, 2.083, 7.251], [7.656, 3.997, 5.66], [1.181, 4.917, 9.719], [1.164, 9.407, 5.517], [3.706, 4.853, 7.851], [9.131, 0.048, 5.758], [4.682, 4.925, 9.203], [3.899, 6.18, 6.916], [8.033, 3.596, 10.167], [9.299, 10.493, 7.388], [8.512, 3.673, 11.718], [6.7, 2.384, 15.282], [7.242, 7.233, 13.661], [9.624, 7.906, 7.474], [0.069, 9.336, 11.067], [1.623, 8.898, 11.216], [7.83, 3.064, 14.352], [5.876, 6.775, 10.878], [0.422, 7.996, 5.109], [3.666, 3.428, 14.268], [4.051, 4.989, 11.89], [4.656, 5.681, 10.645], [3.931, 3.467, 7.019], [6.352, 2.299, 7.119], [4.395, 0.877, 6.208], [0.125, 0.099, 5.051], [2.744, 9.601, 5.258], [9.152, -0.008, 14.091], [2.793, 2.077, 14.037], [9.46, 7.758, 5.839], [5.294, 9.537, 9.909], [7.792, 2.586, 6.465], [8.871, 6.288, 5.619], [8.462, 5.222, 12.241], [7.597, 2.796, 12.746], [9.717, 8.47, 12.2], [8.246, 1.367, 5.476], [5.22, 7.949, 9.933], [8.867, 2.793, 7.677], [1.647, 2.025, 15.234], [2.251, 5.004, 8.55], [7.91, 5.144, 8.0], [2.176, 7.376, 11.228], [3.472, 9.816, 8.031], [10.333, 9.252, 9.503], [2.077, 2.42, 17.435], [3.752, 1.289, 16.995], [1.492, 9.347, 22.798], [9.53, 6.112, 14.534], [0.679, 4.027, 16.979], [0.535, 2.368, 18.901], [8.471, 7.528, 17.151], [6.735, 5.849, 22.801], [3.228, 9.426, 18.948], [6.5, 9.298, 15.169], [1.807, 7.597, 20.981], [9.55, 9.352, 22.748], [9.546, 5.856, 22.756], [0.782, 9.428, 15.332], [0.491, 9.281, 18.861], [5.587, 0.599, 22.37], [4.337, 4.106, 20.788], [8.179, 5.853, 21.279], [5.754, 9.258, 18.804], [4.563, 7.563, 18.695], [4.337, 0.6, 20.783], [7.062, 4.101, 20.985], [7.219, 5.831, 17.584], [7.062, 0.601, 20.985], [3.271, 7.316, 17.175], [4.293, 5.859, 22.746], [0.457, 5.796, 18.862], [1.054, 0.593, 17.257], [5.591, 4.101, 22.373], [4.665, 0.614, 18.656], [7.061, 7.601, 20.988], [4.585, 4.113, 18.707], [1.81, 0.599, 20.981], [9.589, 0.601, 20.795], [9.549, 2.351, 22.75], [6.736, 9.351, 22.801], [1.807, 4.103, 20.975], [2.925, 9.349, 21.265], [4.294, 9.352, 22.738], [9.99, 0.548, 18.727], [2.034, 9.189, 17.096], [0.344, 0.599, 22.376], [9.588, 4.103, 20.796], [5.586, 7.6, 22.374], [8.477, 2.283, 19.082], [0.345, 4.1, 22.377], [5.964, 4.169, 17.099], [0.342, 7.598, 22.379], [0.732, 7.517, 17.064], [1.491, 5.846, 22.799], [8.44, 9.414, 18.998], [1.492, 2.353, 22.792], [8.443, 5.865, 19.165], [3.222, 2.378, 19.173], [7.204, 2.388, 17.441], [2.927, 5.851, 21.268], [8.177, 9.351, 21.277], [4.294, 2.352, 22.737], [9.872, 4.045, 18.67], [6.736, 2.35, 22.797], [8.939, 0.734, 16.926], [1.694, 5.9, 15.296], [8.179, 2.35, 21.276], [9.874, 7.609, 18.66], [2.926, 2.352, 21.263], [5.782, 2.389, 18.894], [8.449, 4.14, 17.228], [9.589, 7.598, 20.795], [3.196, 5.8, 19.158], [1.926, 5.77, 17.407], [7.141, 9.186, 17.319], [4.336, 7.599, 20.785], [0.163, 4.431, 15.019], [10.393, 0.748, 15.426], [4.572, 5.916, 14.829], [3.629, 7.263, 10.305], [3.018, 5.411, 13.763], [9.369, 2.818, 14.79], [3.26, 4.137, 17.172], [3.828, 10.127, 12.452], [3.633, 9.402, 15.96], [5.311, 4.121, 15.23], [4.884, 0.348, 15.539], [1.864, 1.98, 12.673], [0.359, 7.464, 15.072], [4.565, 7.745, 15.527], [5.942, 7.463, 17.042], [6.232, 0.555, 17.175], [7.325, 9.612, 12.53], [5.755, 5.849, 18.99]]}, "run_times": ["melt and quench of 2 cells with the learned potential PET-MAD, 64 runs (162 atoms): 2,016 to 4,498 s each on 4 vCPUs (AMD EPYC, Intel Xeon).", "r²SCAN relaxation, 128 runs (162 atoms): 100 to 1,011 s each on 16 vCPUs (AMD EPYC, Intel Xeon).", "HSE06 single point, 4 runs (162 atoms): 415 to 846 s each on 16 vCPUs (AMD EPYC, Intel Xeon)."]}